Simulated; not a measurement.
{"film": "amorphous InGaZnO₄ of low density (5.53 g/cm³)", "defect": "an oxygen vacancy", "method": "Plane-wave PAW DFT in VASP 6.6.1, with the potentials In_d, Ga_d_GW, Zn, O and H, at 450 eV, in a periodic amorphous cell of about 72 metal atoms, made self-consistent at the one k-point (¼, ¼, ¼). Each run begins with a rough one in PBEsol, which in a charged cell gives a BRMIX warning, as it starts from neutral atoms. Every run is a single point at a structure that r²SCAN relaxed in our DFT code, in a cell that a learned potential had quenched. A defect's structure is a minimum from a search about one site. It needn't be the lowest there, nor its charge the stable one. The cell has one defect for about 100 O, and a uniform background cancels any charge. Its O are matched to the perfect film's by the least movement, which also names any vacant site, and a distance from the defect is from the nearest of that site and its H. r²SCAN and LAK are meta-GGAs, and HSE06 is a screened hybrid. A quadrupole coupling, as NMR sees it, is C_Q = eQV_zz/h, where V_zz is the largest principal value in size of the electric field gradient at the nucleus, with the atoms at rest and no spin. η is that tensor's asymmetry, from 0 to 1, and near 1 the sign of C_Q means little. Q is 2.85783 for ²H, −25.58 for ¹⁷O, 772 for ¹¹⁵In, 107 for ⁷¹Ga and 122 for ⁶⁷Zn, in mb (Pyykkö, Mol. Phys. 116, 1328, 2018), the last good to 8%. The cores are frozen, so their polarisation is left out. The atoms described are any H, any hydroxyl's O, the nearest metal to any H on metal and, where electrons are trapped, the nearby metal or pair of metals whose spheres gain most s electrons in r²SCAN. Beside an H, those must also match the metals that hold the electrons in our DFT code. If that leaves no O or no metal, the most changed one is added, which is that within 4 Å whose 1s level the defect moves most, up or down. In, Ga and Zn count as bonded to O within 2.65, 2.35 and 2.5 Å, and to H within 2.45, 2.2 and 2.25, and H to O within 1.3.", "film's_making": "The film is modelled by 8 cubic, periodic and stoichiometric cells of 168 atoms, with no surface and no hydrogen of their own. A learned potential cooled each from a melt, at 10 K/ps from 1,900 to 700 K, in a swollen box that it then released, which left it less dense, with wider voids. r²SCAN relaxed the cells to zero pressure, though a cube keeps a shear stress of about 1 GPa, and aged them: it put a vacancy (neutral, and +2) or a proton at each O, or a hydride beside each metal atom, relaxed, undid that and relaxed again, and kept any form that was over 0.04 eV lower with no O–O or metal–metal bond. A wider search can still find lower ones. A sputtered or ALD film isn't made so, and its structure may differ.", "known_errors": "Against PySCF's r²SCAN with all electrons in 11 small molecules, the gradients at In, Ga and Zn were on average 10 to 12% too small with the usual potentials, and 2 to 4% with semicore ones, which free the next s and p shells. With either they were about 4% too small at O, and 3% too large at H. In four cells of amorphous InGaZnO₄, semicore potentials raised In's by 10%, Ga's by 9% and Zn's by 4%. No value here is corrected for that. In five defects' cells with the usual potentials, a cutoff of 600 eV or four k-points moved an element's in r²SCAN by under 1% on average. No larger cell was tried, and no second code has repeated a film.", "lab_check": "Against seven measured couplings of Zn, Ga and O in crystalline oxides and hydroxides, r²SCAN's median miss was 20%, which misses our bar of 15%, LAK's 20% and HSE06's 18%. r²SCAN's were 20 to 26% too small at three Ga, 43% at the one Zn, and up to 17% too large at three O. With semicore potentials, which we tried afterwards, its median miss was 18%. We found none at In or H, or in a film.", "series": "Quadrupole couplings: oxygen vacancies in amorphous InGaZnO₄ of low density (5.53 g/cm³)", "cell": {"name": "cell 5, site 166", "atoms_with_no_defect": "In24 Ga24 Zn24 O96", "side_Å": 13.09, "film's_density_g/cm³": 5.53}, "charge": "+2", "metals_about_the_vacant_site_in_the_perfect_film": "GaZn3", "atoms_within_4_Å_of_the_defect_or_described_below,_by_their_numbers_in_this_cell,_xyz_in_Å": "the vacant site: 0.00 0.00 0.00; Ga 43: 0.72 -0.10 2.17; Zn 59: 0.86 1.40 -1.97; O 120: 2.27 0.40 1.16; O 145: -1.06 -0.66 2.42; O 97: 0.15 -0.08 -2.88; O 79: -2.88 0.94 0.46; Zn 69: -2.76 -0.67 1.32; O 163: 1.82 2.58 -0.76; O 116: 0.35 1.50 3.05; Zn 52: -0.36 -3.13 -1.42; O 141: 0.11 -3.48 0.39; O 112: 1.49 -2.61 -1.86; Ga 37: 2.82 2.15 0.70; O 157: 1.76 -1.47 2.83; O 136: -0.94 3.49 0.55; O 110: 2.61 0.39 -2.55; Ga 36: 1.67 -1.28 -3.06; Zn 62: 2.03 -3.18 -0.10; Zn 53: -1.67 -0.30 -3.42; O 144: -2.59 1.30 -2.55; O 77: -1.62 -2.36 -2.66; Ga 39: 3.32 -1.12 1.82; Zn 57: -0.08 3.25 2.25", "nuclei": [{"nucleus": "¹⁷O of atom 79", "is": "the most changed O within 4 Å", "neighbours_(and_how_many_O_each_metal_has)": "Zn at 1.83 Å (3 O), Ga at 1.84 Å (4 O), In at 2.15 Å (6 O)", "from_the_defect_Å": 3.07, "in_the_perfect_film": "Zn at 1.88 Å (3 O), Ga at 1.90 Å (4 O), Zn at 1.99 Å (4 O), In at 2.21 Å (6 O)", "moved_from_there_Å": 0.11, "in_the_perfect_film_in_r²SCAN": {"C_Q_MHz": -1.65, "η": 0.88}, "C_Q_MHz": {"r²SCAN": 3.85, "LAK": 3.6, "HSE06": 3.93}, "η": {"r²SCAN": 0.64, "LAK": 0.66, "HSE06": 0.61}}, {"nucleus": "⁷¹Ga of atom 43", "is": "the most changed metal within 4 Å", "neighbours": "O at 1.84, 1.87, 1.88 and 1.92 Å; nearest metal Ga at 2.82 Å", "from_the_defect_Å": 2.29, "in_the_perfect_film": "O at 1.86, 1.91, 1.91, 2.06 and 2.07 Å; nearest metal Zn at 2.71 Å", "moved_from_there_Å": 0.41, "in_the_perfect_film_in_r²SCAN": {"C_Q_MHz": -19.1, "η": 0.41}, "C_Q_MHz": {"r²SCAN": 33.7, "LAK": 33.5, "HSE06": 35.0}, "η": {"r²SCAN": 0.35, "LAK": 0.35, "HSE06": 0.35}}], "other_atoms_within_4_Å": {"columns": "the atom (and its neighbours), its distance from the defect in Å, C_Q in MHz in the perfect film in r²SCAN, the same here in r²SCAN, LAK and HSE06, and η here in r²SCAN", "rows": ["Zn 59 (4 O, was 5 O) 2.57 -32.1 40.2 40.9 40.9 0.88", "O 120 (Ga3) 2.58 4.78 5.31 4.98 5.49 0.41", "O 145 (InGaZn2) 2.72 2.57 -3.79 -3.60 -3.90 0.95", "O 97 (GaZn2, was GaZn3) 2.88 3.63 3.88 3.54 4.04 0.12", "Zn 69 (3 O) 3.13 48.2 49.0 49.4 49.8 0.86", "O 163 (InGaZn) 3.25 4.98 4.99 4.64 5.19 0.63", "O 116 (InGaZn2) 3.42 2.06 -2.27 -2.15 2.39 0.93", "Zn 52 (4 O) 3.46 14.4 -25.9 -26.1 -27.5 0.98", "O 141 (InZn2) 3.51 -5.19 3.68 3.53 3.78 0.48", "O 112 (GaZn2, was GaZn3) 3.54 -2.38 -3.28 -2.97 -3.51 0.81", "Ga 37 (4 O) 3.61 12.7 -22.3 -22.3 -23.2 0.69", "O 157 (Ga2Zn) 3.64 5.74 5.06 4.65 5.30 0.37", "O 136 (In2Zn) 3.66 4.58 3.02 2.85 3.11 0.31", "O 110 (InGa2Zn) 3.67 -2.28 -3.02 -2.96 -3.10 0.58", "Ga 36 (5 O) 3.71 -7.0 -11.2 -11.2 -11.6 0.39", "Zn 62 (4 O) 3.77 -21.4 23.7 23.8 24.4 0.93", "Zn 53 (5 O) 3.82 -22.6 -26.8 -27.3 -27.9 0.37", "O 144 (Ga2Zn) 3.87 5.58 5.76 5.36 5.95 0.26", "O 77 (InZn3) 3.90 -2.48 3.25 3.00 3.41 0.93", "Ga 39 (4 O) 3.95 21.7 26.5 26.5 27.7 0.24", "Zn 57 (4 O) 3.95 26.9 22.7 23.1 23.2 0.81"]}, "run_times": ["r²SCAN ground state, with core levels and field gradients, in VASP, 2 runs (167 to 168 atoms): 653 to 847 s each on 16 vCPUs (AMD EPYC, Intel Xeon).", "LAK ground state, with core levels and field gradients, in VASP (167 atoms): 865 s on 16 vCPUs (AMD EPYC).", "HSE06 ground state, with core levels and field gradients, in VASP (167 atoms): 3,214 s on 16 vCPUs (AMD EPYC)."]}